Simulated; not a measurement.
{"formula": "Pb2PaMoO6", "space_group": "C2/m", "property": "refractive index and optical absorption", "method": {"name": "r²SCAN+U by independent particles, moved to HSE06's gap, without excitons, local fields, phonons or spin–orbit coupling", "program": "dft", "known_error": "We have no test on magnets, and in our tests on 54 other crystals with direct gaps over 1.2 eV, it missed the refractive index measured below the gap by 3% on average."}, "notes": ["Spin–orbit coupling, which is left out, may change the gap and this spectrum.", "The onsets share the error of HSE06's gap. In our one test on a magnet of a 4d or 5d metal HSE06's gap was about 2 eV wider than the measured one, and in 44 magnetic insulators of 3d metals it missed by 0.7 eV on average.", "The remaining notes are on the crystal's structure and ground state.", "Few compounds of Pa have been made, so a missing competing phase is likelier than usual.", "The ground state's two gaps alone don't show whether spin–orbit coupling has inverted the bands.", "The gap in r²SCAN+U may be too narrow, but a U on Mo or W can also open a gap in a crystal that is really a metal.", "r²SCAN+U can choose the wrong magnetic order, or give one to a crystal that really has none."], "caution": "Some of these results are doubtful; see the notes after them.", "values": {"refractive_index_at_long_wavelengths": 2.51, "electronic_permittivity": 6.31, "refractive_index_at_589_nm": 2.77, "refractive_index_at_589_nm_by_polarisation": {"at 38° from c": 2.69, "at 28° from b": 2.74, "at 12° from a": 2.87}, "birefringence_at_long_wavelengths": 0.075, "birefringence_at_589_nm": 0.175, "abbe_number": null, "onset_of_direct_absorption_at_1_per_μm_eV": 2.05, "onset_above_band_gap_eV": 0.96, "onset_of_direct_absorption_at_10_per_μm_eV": 3.06, "direct_absorption_at_589_nm_per_μm": 1.9, "efficiency_of_an_ideal_solar_cell_0.5_μm_thick_by_direct_absorption_percent": 11.7}, "structure": {"cell": {"a": 10.164, "b": 5.921, "c": 6.115, "beta": 125.61}, "sites": [["Pb", "4i", 0.2454, 0, 0.7087], ["Pa", "2a", 0, 0, 0], ["Mo", "2d", 0, 0.5, 0.5], ["O", "4i", 0.2497, 0, 0.1717], ["O", "8j", 0.0576, 0.2547, 0.3113]], "relaxed_in": "r²SCAN+U (U = 2.7 eV on Mo)", "starting_structure": "a calculated one from the Alexandria database"}, "ground_state": {"method": "r²SCAN+U", "program": "dft", "energy_above_hull_meV_per_atom": 39, "magnetic_order": "antiferromagnetic"}, "notes_on_the_results": {"notes": ["Every transition is moved down by 0.11 eV, which makes the least direct gap 1.10 eV, as in HSE06. That is also its band gap, to within 0.02 eV.", "The transition across r²SCAN+U's least direct gap is forbidden or nearly so: its Kane energy 2|p|²/m is under 0.01 eV. The first transition at that point whose mean Kane energy is 1 eV or more lies 1.28 eV higher.", "Direct absorption that is under 1 per μm, but can still matter in a thick piece, begins at the least direct gap of 1.10 eV.", "Some polarisation reaches 1 per μm at 2.02 eV, and at 2.25 eV all of them do, a spread of 0.23 eV. The first polarisation lies at 34° from c and the last at 52° from c, 85° apart.", "Up to 8 eV, the mean ε₂, smoothed by 0.1 eV, has a peak of 8.8 at 6.8 eV.", "Light of 589 nm lies above the direct gap, so the index there is the real part of a complex one, which we haven't tested and which can change fast with the wavelength. The mean index rises by 0.1044 from 656 to 486 nm, for an Abbe number of 16.9, which doesn't count, since the crystal absorbs at or near those wavelengths.", "Sunlight (AM1.5G) offers 44.4 mA/cm² above the band gap of 1.09 eV, of which a film 500 nm thick on a mirror, with no reflection at its front, absorbs 16.4. With only the radiative loss of a perfect absorber with that gap, a film's efficiency would be 11.7%.", "In a magnet one shift for all transitions is crude, and those within an ion's own shell, which colour many such crystals, are missing. With Pb and Pa, spin–orbit coupling could lower the edge by anything from almost nothing to about 1.2 eV, and no value from this spectrum is corrected for that. If p, d or f levels of Pb and Pa form a band edge, spin–orbit coupling mixes them, which can brighten a weak or forbidden transition, though not one that parity forbids, and can shrink the spread between polarisations. r²SCAN+U misplaces the f levels of Pa, so the transitions from or to them are unreliable.", "HSE06 can hold up moments and open a false gap in a compound of a 4d or 5d metal that is really a metal, as many ruthenates and molybdates are."]}, "run_times": {"this_property": ["HSE06 single point with band energies (20 atoms, 24 k-points, bands at 4 k-points, spin-polarised): 7.4 min on 16 vCPUs (Intel Xeon).", "PBEsol+U single point (20 atoms, 8 k-points, spin-polarised): 21 s on 4 vCPUs (Intel Xeon).", "HSE06 single point (20 atoms, 24 k-points, spin-polarised): 3.9 min on 16 vCPUs (Intel Xeon).", "r²SCAN+U single point with independent-particle optics, 2 runs (20 atoms, 150 k-points, spin-polarised): 2.0 min (1 k-point for the optics, 61 empty bands) and 32 min (97 empty bands, k·p interpolation between the k-points) on 16 vCPUs.", "Together these used 12 vCPU-hours."]}}